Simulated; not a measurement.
{"formula": "La2PdPtSn4", "space_group": "Pm", "property": "plasma frequency and Fermi velocity", "method": {"name": "r²SCAN", "program": "The DFT code and BoltzTraP2 26.3.1", "known_error": "In our tests on 28 metals, its plasma frequencies missed the measured ones by 13% in the median and were mostly too high, most of all in the magnets Fe and FeSn, at 1.7 and 2.6 times the measured."}, "notes": ["BoltzTraP2 interpolated the bands from 754 irreducible k-points. The sums over the Fermi surface are at 300 K, without spin–orbit coupling. The plasma frequency is Drude's, unscreened. All electrons are taken to have one mean free path λ, which isn't calculated. Correlations that make electrons heavier are left out."], "values": {"plasma_frequency_eV": 3.87, "rms_fermi_velocity_1e5_m_per_s": 6.2, "resistivity_times_mean_free_path_1e-16_ohm_m2": 21.5, "lowest_plasma_frequency_eV": 2.83, "highest_plasma_frequency_eV": 4.34, "resistivity_times_mean_free_path_along_best_axis_1e-16_ohm_m2": 17.7, "resistivity_times_mean_free_path_along_worst_axis_1e-16_ohm_m2": 34.8}, "structure": {"cell": {"a": 4.627, "b": 4.594, "c": 9.761, "beta": 102.34}, "sites": [["La", "1a", 0, 0, 0], ["La", "1b", 0.2815, 0.5, 0.4456], ["Pd", "1a", 0.8162, 0, 0.5752], ["Pt", "1b", 0.4773, 0.5, 0.8718], ["Sn", "1a", 0.3855, 0, 0.7223], ["Sn", "1a", 0.7703, 0, 0.3027], ["Sn", "1b", 0.511, 0.5, 0.1434], ["Sn", "1b", 0.9047, 0.5, 0.722]], "relaxed_in": "r²SCAN", "starting_structure": "a calculated one from the Open Quantum Materials Database"}, "ground_state": {"method": "r²SCAN", "program": "dft", "energy_above_hull_meV_per_atom": 4, "magnetic_order": "none"}, "notes_on_the_results": {"notes": ["The plasma frequency is 4.34 eV along b, 4.26 along a and 2.83 normal to the ab plane, with a root mean square of 3.87. On their own k-mesh, these sums have 0.38 states per eV and atom at the Fermi level.", "The resistivity times λ is 17.7 × 10⁻¹⁶ Ω m² along b, 18.4 along a and 34.8 normal to the ab plane, with a harmonic mean of 21.5."]}, "run_times": {"this_property": ["r²SCAN single point with band energies, 5 runs (8 atoms, 252 k-points): from 16 s (bands at 111 k-points) to 34 s (bands at 754 k-points) on 16 vCPUs (AMD EPYC), summing to 2.0 min.", "BoltzTraP2, band interpolation and Boltzmann transport, 3 runs (8 atoms, 4 bands): from 3 s (111 irreducible k-points) to 4 s (754 irreducible k-points) on 4 vCPUs (Intel Xeon), summing to 10 s.", "Together these used 33 vCPU-minutes."]}}